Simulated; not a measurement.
{"formula": "Cu2ZnSiTeSe3", "space_group": "Cm", "property": "Seebeck coefficient against doping and temperature", "of": {"carriers": "holes"}, "method": {"name": "Boltzmann equation at a constant relaxation time, on r²SCAN's bands with spin–orbit coupling", "program": "The DFT code and BoltzTraP2 26.3.1", "known_error": "In our tests on 18 doped crystals with gaps under 1 eV in r²SCAN, it missed 76 measured coefficients by 24 μV/K in the median, and nine in ten by under 100."}, "notes": ["BoltzTraP2 interpolated the bands from 532 k-points that symmetry leaves distinct, and misses further points near the edges by about 1 meV.", "Each mass is that of one parabolic band with as many holes and the same conductivity or Seebeck coefficient. Those are of the holes alone, and count the undoped crystal's own among them.", "The values without an axis are for grains of all orientations side by side. In so low a symmetry the axes are the conductivity's principal ones, which are found anew at each doping and temperature.", "While one sign of carrier conducts, the coefficient depends on how the relaxation time changes with energy, and not on its length. The second set of values has scattering in proportion to the density of states, which in doped crystals missed measurements by more, nearly always falling short, and sometimes had the wrong sign.", "Doping only moves the Fermi level in the static crystal's bands, which is crude at 10²¹ per cm³. Phonon drag and polarons are left out, and whether the crystal can be so doped or so heated isn't calculated.", "The remaining notes are on the crystal's structure and ground state.", "r²SCAN puts Cu's and Ag's filled d levels too high, so such a compound's gap is typically 0.6 to 1.1 eV too narrow, and can close."], "caution": "Some of these results are doubtful; see the notes after them.", "values": {"net_doping_per_cm3": [1e+18, 1e+19, 1e+20, 1e+21], "seebeck_coefficient_microvolt_per_K": {"300 K": [451, 262, 121, 73], "600 K": [597, 412, 239, 123], "900 K": [-4, 472, 316, 159]}, "seebeck_coefficient_with_scattering_by_density_of_states_microvolt_per_K": {"300 K": [354, 170, 43, 16], "600 K": [391, 285, 114, 35], "900 K": [-355, 132, 180, 63]}, "seebeck_coefficient_by_axis_microvolt_per_K": {"best conducting": {"300 K": [446, 257, 115, 74], "600 K": [593, 404, 231, 119], "900 K": [101, 473, 307, 150]}, "second": {"300 K": [464, 274, 126, 62], "600 K": [594, 411, 233, 114], "900 K": [-56, 460, 309, 155]}, "third": {"300 K": [456, 274, 164, 89], "600 K": [640, 481, 306, 154], "900 K": [-210, 497, 381, 203]}}, "conductivity_over_relaxation_time_1e18_per_ohm_m_s": {"300 K": [0.054, 0.52, 4.1, 29], "600 K": [0.039, 0.39, 3.5, 28], "900 K": [0.11, 0.32, 3.0, 26]}, "conductivity_over_relaxation_time_by_axis_1e18_per_ohm_m_s": {"best conducting": {"300 K": [0.11, 1.1, 8.4, 56], "600 K": [0.079, 0.77, 7.0, 52], "900 K": [0.17, 0.62, 5.8, 47]}, "second": {"300 K": [0.038, 0.37, 3.2, 21], "600 K": [0.029, 0.29, 2.7, 19], "900 K": [0.086, 0.24, 2.2, 18]}, "third": {"300 K": [0.0095, 0.089, 0.78, 12], "600 K": [0.0097, 0.095, 0.97, 12], "900 K": [0.063, 0.12, 1.1, 12]}}, "undoped_seebeck_coefficient_microvolt_per_K": {"600 K": -341, "900 K": -243}, "undoped_seebeck_coefficient_with_scattering_by_density_of_states_microvolt_per_K": {"600 K": -519, "900 K": -348}, "undoped_seebeck_coefficient_by_axis_microvolt_per_K": {"best conducting": {"600 K": -206, "900 K": -169}, "second": {"600 K": -388, "900 K": -273}, "third": {"600 K": -542, "900 K": -356}}, "undoped_conductivity_over_relaxation_time_1e18_per_ohm_m_s": {"600 K": 0.0077, "900 K": 0.13}, "undoped_conductivity_over_relaxation_time_by_axis_1e18_per_ohm_m_s": {"best conducting": {"600 K": 0.011, "900 K": 0.18}, "second": {"600 K": 0.0068, "900 K": 0.11}, "third": {"600 K": 0.0056, "900 K": 0.09}}, "undoped_carriers_of_each_sign_per_cm3": {"600 K": 4.1e+16, "900 K": 8.6e+17}, "fermi_level_below_the_valence_band_top_eV": {"300 K": [-0.07, 0.0, 0.09, 0.25], "600 K": [-0.21, -0.09, 0.04, 0.23], "900 K": [-0.37, -0.22, -0.03, 0.19]}, "conductivity_mass_in_electron_masses": {"300 K": [0.52, 0.55, 0.68, 0.96], "600 K": [0.72, 0.73, 0.8, 1.0], "900 K": [0.9, 0.9, 0.93, 1.1]}, "seebeck_mass_in_electron_masses": {"300 K": [0.72, 0.75, 0.98, 2.5], "600 K": [1.2, 1.2, 1.4, 2.3], "900 K": [1.7, 1.7, 1.8, 2.2]}, "highest_power_factor_over_relaxation_time_1e10_W_per_m_K2_s": {"300 K": 16, "600 K": 42, "900 K": 65}, "doping_at_that_power_factor_per_cm3": {"300 K": 1e+21, "600 K": 1e+21, "900 K": 1e+21}, "seebeck_coefficient_at_that_power_factor_microvolt_per_K": {"300 K": 73, "600 K": 123, "900 K": 159}, "with_a_coefficient_of_at_least_100_microvolt_per_K": {"highest_power_factor_over_relaxation_time_1e10_W_per_m_K2_s": {"300 K": 7.2}, "doping_at_that_power_factor_per_cm3": {"300 K": 2e+20}, "seebeck_coefficient_at_that_power_factor_microvolt_per_K": {"300 K": 101}}, "gap_of_these_bands_eV": 0.63}, "structure": {"cell": {"a": 8.013, "b": 7.932, "c": 6.888, "beta": 124.97}, "sites": [["Cu", "4b", 0, 0.2351, 0], ["Zn", "2a", 0.4957, 0, 0.4789], ["Si", "2a", 0.9779, 0, 0.4797], ["Te", "2a", 0.3614, 0, 0.7488], ["Se", "2a", 0.873, 0, 0.7303], ["Se", "4b", 0.3649, 0.264, 0.2343]], "relaxed_in": "r²SCAN", "starting_structure": "a calculated one from the Open Quantum Materials Database"}, "ground_state": {"method": "r²SCAN", "program": "dft", "energy_above_hull_meV_per_atom": 30, "magnetic_order": "none"}, "notes_on_the_results": {"notes": ["The undoped crystal's own electrons and holes change the coefficient by 10 μV/K or more up to 10¹⁸ per cm³ at 600 K and up to 10¹⁹ at 900 K, and the second set's often at heavier doping and lower temperature too. Those values, of which some even have their sign reversed, hang on the gap, and on giving electrons and holes the same relaxation time. r²SCAN usually makes a gap too narrow. HSE06 gives these bands a gap of 1.27 eV.", "The bands have a gap of 0.63 eV, against a gap of 0.67 eV without spin–orbit coupling.", "Within 0.3 eV of their top, the valence bands have maxima at Γ (one valley) and at Γ (one valley, 0.15 eV lower).", "The undoped values hang on the gap, and the coefficient above all on the assumption that electrons and holes have the same relaxation time. At 600 K they hold only for a perfect crystal, since a real one's defects can outnumber so few carriers. At 300 K the gap is too wide for the sums to give them.", "The highest power factor is sought among the dopings of 10¹⁷ to 10²¹ per cm³ that give the coefficient the carriers' own sign, and leave the Fermi level within 0.5 eV of the gap. At 300, 600 and 900 K it is still rising at one of those limits. At 300 K its coefficient is under 100 μV/K in size, so the carriers' own conduction of heat would leave a poor thermoelectric."]}, "run_times": {"this_property": ["r²SCAN+SOC single point with band energies, 4 runs (8 atoms, 5×5×5 k-mesh): from 29 s (bands at 43 k-points) to 61 s (bands at 229 k-points) on 16 vCPUs (AMD EPYC), summing to 3.2 min.", "BoltzTraP2, band interpolation and Boltzmann transport (8 atoms, 10 bands, 532 irreducible k-points): 39 s on 4 vCPUs (AMD EPYC).", "BoltzTraP2, band interpolation and search for valleys (8 atoms, 10 bands, 532 irreducible k-points): 27 s on 4 vCPUs (AMD EPYC).", "Together these used 56 vCPU-minutes."]}}